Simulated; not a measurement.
{"formula": "Tl2Fe2O7", "space_group": "R-3m", "property": "orbital make-up of the electronic states", "method": {"name": "r²SCAN+U (U = 2.5 eV on Fe), with Löwdin's projections of the states", "program": "our DFT code", "known_error": "In our tests on eleven compounds of Cr to Ni, VASP's U, which acts on other orbitals than our DFT code's, gave the d states 1 to 9 points more of the valence edge, in one made the lowest empty state another band's, and moved the d states' centre up by up to 0.4 eV and the anion's p down by up to 0.6 in the five where those were compared, while another choice of orbitals often changes a share by 10 to 60% of itself."}, "notes": ["Our DFT code projects the states on free atoms' orbitals, made orthogonal by Löwdin's method, and our own script averages over energy, so counts and shares are approximate.", "A shell's centre is the mean energy of the middle 80% of its filled states, over all its element's atoms, and its marks are the means around their 10% and 90% points. Its count includes its share of the bonds, so a formally empty shell has one too.", "What a shell has below the lowest energy that is counted, as in the 2s bands of N, O and F, is left out, so its count can be short.", "Energies are from the Fermi level, and states are counted down to −12 eV, or −17 for Tl 6s. A shell may have gaps between its marks, so its centre is a mean and needn't be a level. Weight in a distant band can pull a mark far out, and the centre too.", "The U lowers the filled states of the shell that it acts on and raises the empty ones, so these figures depend on its size.", "Densities of states are of both spins, and are converged to about 5%, except beside narrow peaks and in dips. Those at the Fermi level are averaged over about 0.1 eV, so beside a steep edge they take in its tail.", "The rest of the states lies in shells that aren't named, such as most elements' outer s, or in no orbital, as between the atoms. Most metals' empty p shells aren't projected on, so their neighbours' counts and shares take in part of that weight.", "These states are calculated without spin–orbit coupling, which would split Tl 6p.", "The remaining notes are on the crystal's structure and ground state.", "r²SCAN+U can choose the wrong magnetic order, or give one to a crystal that really has none."], "caution": "The crystal's structure or ground state is in some doubt; see the notes after the results.", "values": {"filled_shells": {"Tl 6s": {"electrons_per_atom": 0.8, "centre_eV": -6.28, "lower_mark_eV": -7.4, "upper_mark_eV": -4.5}, "Tl 6p": {"electrons_per_atom": 0.7, "centre_eV": -4.03, "lower_mark_eV": -6.9, "upper_mark_eV": -2.0}, "Fe 3d": {"electrons_per_atom": 5.6, "centre_eV": -6.2, "lower_mark_eV": -7.7, "upper_mark_eV": -2.6}, "O 2p": {"electrons_per_atom": 4.9, "centre_eV": -3.24, "lower_mark_eV": -6.5, "upper_mark_eV": -1.1}}, "states_at_the_fermi_level_per_eV_per_atom": 0.13, "mean_states_per_eV_per_atom_in_ranges_from_the_fermi_level": {"−1.5 to 0 eV": 0.41, "−0.3 to 0 eV": 0.16, "0 to 0.3 eV": 0.11, "0 to 1.5 eV": 0.2}, "shares_at_the_fermi_level_percent": {"O 2p": 72, "Fe 3d": 21, "Tl 6s": 2, "Tl 6p": 1, "the rest": 5}, "states_at_the_fermi_level_per_eV_per_atom_of_its_element": {"Tl 6s": 0.011, "Tl 6p": 0.005, "Fe 3d": 0.15, "O 2p": 0.14}}, "structure": {"cell": {"a": 7.06, "c": 17.52}, "sites": [["Tl", "3a", 0, 0, 0], ["Tl", "9d", 0.5, 0, 0.5], ["Fe", "3b", 0, 0, 0.5], ["Fe", "9e", 0.5, 0, 0], ["O", "6c", 0, 0, 0.1225], ["O", "18h", 0.1338, 0.8662, 0.6867], ["O", "18h", 0.1412, 0.8588, 0.4427]], "relaxed_in": "r²SCAN+U (U = 2.5 eV on Fe)", "starting_structure": "a guess, made by putting other elements into another crystal's structure, and relaxing or resizing it with learned potentials"}, "ground_state": {"method": "r²SCAN+U", "program": "our DFT code", "energy_above_hull_meV_per_atom": 100, "magnetic_order": "ferromagnetic", "kind_of_order_is_decided_in_this_method": false}, "notes_on_the_results": {"notes": ["Within 1.5 eV of the Fermi level the density of states, per eV and atom and averaged over about 0.1 eV, is highest (0.98) at the lower end of that range. Within 1.5 eV of the Fermi level it is lowest (0.098) at +0.15 eV.", "The remaining notes are on the crystal's structure and ground state.", "The crystal's relaxation began in space group Fd-3m with 22 atoms in the primitive cell, and didn't keep that symmetry.", "The magnetic order is undecided, since the lowest states are too close to rank with confidence.", "The electrons with a U may settle in several states, and this is the lowest that a search found in this cell.", "The crystal comes out as a metal with its U, which suits insulators: a U favours moments, and an order of charges or orbitals that would open a gap can be missed."]}, "run_times": {"this_property": ["Our DFT code, r²SCAN+U single point with density of states (44 atoms, 6×6×6 k-mesh, 11×11×11 k-mesh for the density of states, spin-polarised): 3.4 min on 16 vCPUs (AMD EPYC)."]}}